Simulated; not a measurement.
{"formula": "CsHgScI6", "space_group": "C2", "property": "orbital make-up of the electronic states", "method": {"name": "r²SCAN+rVV10, with Löwdin's projections of the states", "program": "our DFT code", "known_error": "In our tests on 61 crystals, our DFT code and VASP agreed within 0.05 eV on a centre and 1 point on a share nine times in ten, but another choice of orbitals often changes a share by 10 to 60% of itself, and typically moves a centre by 0.1 eV, or by 0.3 for an early metal's d and 0.7 for a metal's p."}, "notes": ["Our DFT code projects the states on free atoms' orbitals, made orthogonal by Löwdin's method, and our own script averages over energy, so counts and shares are approximate.", "A shell's centre is the mean energy of the middle 80% of its filled states, over all its element's atoms, and its marks are the means around their 10% and 90% points. Its count includes its share of the bonds, so a formally empty shell has one too.", "Energies are from the valence-band top, and states are counted down to −17 eV. A shell may have gaps between its marks, so its centre is a mean and needn't be a level. Weight in a distant band can pull a mark far out, and the centre too.", "The shares of the highest filled and the lowest empty state are means over any states that are degenerate with them. Those within 0.3 eV can differ, since a flatter band nearby can outweigh that state.", "The rest of the states lies in shells that aren't named, such as most elements' outer s, or in no orbital, as between the atoms. Most metals' empty p shells aren't projected on, so their neighbours' counts and shares take in part of that weight.", "The empty d shell of Cs isn't projected on, so the other atoms' shares take in part of that weight.", "The d shell of Sc is wide enough to take in part of the neighbours' states, so its weight in the filled states can be too high.", "These states are calculated without spin–orbit coupling, which would split Cs 5p, Hg 5d and I 5p.", "The remaining notes are on the crystal's structure and ground state.", "The gap of a halide in r²SCAN+rVV10 is typically 25 to 35% too narrow, by our tests.", "With spin–orbit coupling a gap in r²SCAN+rVV10 is usually too narrow, so it needn't be nearer the real one than the gap without."], "structure": {"cell": {"a": 7.446, "b": 14.259, "c": 7.873, "beta": 97.47}, "sites": [["Cs", "2a", 0, 0, 0], ["Hg", "2b", 0, 0.6371, 0.5], ["Sc", "2b", 0, 0.3308, 0.5], ["I", "4c", 0.1598, 0.4767, 0.3159], ["I", "4c", 0.1938, 0.1941, 0.2963], ["I", "4c", 0.2228, 0.793, 0.2298]], "relaxed_in": "r²SCAN+rVV10", "starting_structure": "a calculated one from the Alexandria database"}, "values": {"filled_shells": {"Cs 5p": {"electrons_per_atom": 6.0, "centre_eV": -7.42, "lower_mark_eV": -7.4, "upper_mark_eV": -7.4}, "Hg 5d": {"electrons_per_atom": 10.0, "centre_eV": -6.07, "lower_mark_eV": -6.4, "upper_mark_eV": -5.4}, "Sc 3d": {"electrons_per_atom": 1.6, "centre_eV": null, "lower_mark_eV": null, "upper_mark_eV": -0.8}, "I 5p": {"electrons_per_atom": 5.4, "centre_eV": -1.35, "lower_mark_eV": -2.9, "upper_mark_eV": -0.3}}, "shares_within_0.3_eV_of_the_valence_band_top_percent": {"I 5p": 96, "Hg 5d": 1, "Sc 3d": 1, "the rest": 2}, "shares_within_0.3_eV_of_the_conduction_band_bottom_percent": {"Sc 3d": 37, "I 5p": 29, "Hg 5d": 1, "the rest": 33}, "shares_of_the_highest_filled_state_percent": {"I 5p": 93, "Hg 5d": 2, "Sc 3d": 2, "the rest": 3}, "shares_of_the_lowest_empty_state_percent": {"I 5p": 31, "Sc 3d": 29, "Hg 5d": 1, "the rest": 39}}, "ground_state": {"method": "r²SCAN+rVV10", "program": "our DFT code", "energy_above_hull_meV_per_atom": 78, "magnetic_order": "none"}, "notes_on_the_results": {"notes": ["Part of Sc 3d lies far down, among the s bands, which pull its lower mark down to −6.6 eV, and can pull its centre too, which comes out at −1.70 eV, so neither is given as a value.", "The highest energy at which Cs 5p holds most of the states is −7.40 eV, and the next band begins 0.95 eV above that."]}, "run_times": {"this_property": ["Our DFT code, r²SCAN+rVV10 single point with density of states (9 atoms, 4×4×4 k-mesh, 567-point k-mesh for the density of states): 39 s on 16 vCPUs (AMD EPYC)."]}}